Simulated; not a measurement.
{"formula": "CsAg2MoBr8", "space_group": "P-1", "property": "magnetic ground state among collinear orders", "method": {"name": "r²SCAN+U+rVV10 (U = 2.7 eV on Mo)", "program": "dft", "known_error": "On oxides and halides with a U in our tests, it told rightly whether a magnet has a net moment or is an antiferromagnet in 158 of 184, missed measured ordered moments by 0.3 μB on average, and gave an order to 10 of 11 that really have none. Its competing phases and elements may have used any of our builds. Put on one zero, their energies agreed within 0.13 meV per atom in nine of ten, but about one magnetic run in fifty ended in another state."}, "notes": ["The moments are spins alone, and a site's is that within a sphere whose radius is about 0.4 of its atom's shortest bond. That holds only a third to three quarters of a 4d or 5d ion's spin.", "A label such as Br2 counts that element's sites, in the structure's order."], "caution": "Some of these results are doubtful; see the notes after them.", "structure": {"cell": {"a": 6.582, "b": 6.869, "c": 8.974, "alpha": 73.71, "beta": 81.04, "gamma": 88.28}, "sites": [["Cs", "1a", 0, 0, 0], ["Ag", "2i", 0.5715, 0.5063, 0.7821], ["Mo", "1g", 0, 0.5, 0.5], ["Br", "2i", 0.1185, 0.5266, 0.7603], ["Br", "2i", 0.2737, 0.777, 0.338], ["Br", "2i", 0.2729, 0.2214, 0.4747], ["Br", "2i", 0.4887, 0.2318, 0.0555]], "relaxed_in": "r²SCAN+U+rVV10 (U = 2.7 eV on Mo)", "starting_structure": "a calculated one from the Alexandria database"}, "values": {"magnetic_order": "ferromagnetic", "kind_of_order_is_decided_in_this_method": true, "net_moment_μB_per_formula_unit": 3.0, "magnetisation_T": 0.091, "site_moments_μB": {"Ag": [0.27, -0.27], "Mo": 2.28, "Br2": [0.09, -0.09], "Br3": [0.1, -0.1]}, "list_of_orders": [{"order": "parallel spins", "energy_meV_per_magnetic_atom": -32}, {"order": "spins opposed in all of the Mo–Mo pairs at 6.58 Å, all at 6.86 Å and all at 8.96 Å", "energy_meV_per_magnetic_atom": -27}, {"order": "spins opposed in all of the Mo–Mo pairs at 6.58 Å, none at 6.86 Å and none at 8.96 Å", "energy_meV_per_magnetic_atom": -23}, {"order": "spins opposed in none of the Mo–Mo pairs at 6.58 Å, none at 6.86 Å and all at 8.96 Å", "energy_meV_per_magnetic_atom": -21}, {"order": "parallel spins on Mo with Ag opposed", "energy_meV_per_magnetic_atom": 0}]}, "ground_state": {"method": "r²SCAN+U+rVV10", "program": "dft", "energy_above_hull_meV_per_atom": 62}, "notes_on_the_results": {"notes": ["By their coarse meshes of k-points, the list's energies can be several meV off.", "The crystal's relaxation moved far from the starting structure.", "This is the lowest state found from 22 collinear starts. The list's distances and energies, per Mo, are from rougher runs with fewer k-points, on the structure relaxed from parallel spins. With the two compared states relaxed and with the full k-points, the best other state lies 5.8 meV per Mo higher. The list leaves out further states, from −20 up.", "The electrons with a U may settle in several states, and this is the lowest that a search found in this cell.", "The gap in r²SCAN+U+rVV10 may be too narrow, but a U on Mo or W can also open a gap in a crystal that is really a metal."]}}